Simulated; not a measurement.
{"formula": "MgCd2Te3", "space_group": "Cc", "property": "Seebeck coefficient against doping and temperature", "of": {"carriers": "electrons"}, "method": {"name": "Boltzmann equation at a constant relaxation time, on HSE06's bands with spin–orbit coupling, as our own script fitted them to its levels and r²SCAN's", "program": "The DFT code and BoltzTraP2 26.3.1", "known_error": "In our only tests with gaps over 1 eV in r²SCAN, on three oxides and TiCoSb, whose gaps reach 2.2 eV, it fell short of all 14 measured coefficients, typically by a third."}, "notes": ["BoltzTraP2 interpolated the bands from 226 k-points that symmetry leaves distinct, and misses further points near the edges by about 1 meV.", "Each mass is that of one parabolic band with as many electrons and the same conductivity or Seebeck coefficient.", "The values without an axis are for grains of all orientations side by side. In so low a symmetry the axes are the conductivity's principal ones, which are found anew at each doping and temperature.", "While one sign of carrier conducts, the coefficient depends on how the relaxation time changes with energy, and not on its length. The second set of values has scattering in proportion to the density of states, which in doped crystals missed measurements by more, nearly always falling short, and sometimes had the wrong sign.", "The highest power factor is sought among the dopings of 10¹⁷ to 10²¹ per cm³ that give the coefficient the carriers' own sign, and leave the Fermi level within 0.5 eV of the gap.", "Doping only moves the Fermi level in the static crystal's bands, which is crude at 10²¹ per cm³. Phonon drag and polarons are left out, and whether the crystal can be so doped or so heated isn't calculated.", "The remaining notes are on the crystal's structure and ground state.", "The gap in r²SCAN+rVV10 is typically 20 to 30% too narrow, by our tests.", "With spin–orbit coupling a gap in r²SCAN+rVV10 is usually too narrow, so it needn't be nearer the real one than the gap without."], "caution": "Some of these results are doubtful; see the notes after them.", "values": {"net_doping_per_cm3": [1e+18, 1e+19, 1e+20, 1e+21], "seebeck_coefficient_microvolt_per_K": {"300 K": [-241, -87, -23, null], "600 K": [-331, -152, -47, null], "900 K": [-387, -200, -71, null]}, "seebeck_coefficient_with_scattering_by_density_of_states_microvolt_per_K": {"300 K": [-192, -52, -5, null], "600 K": [-276, -103, -11, null], "900 K": [-327, -142, -19, null]}, "seebeck_coefficient_by_axis_microvolt_per_K": {"best conducting": {"300 K": [-241, -87, -23, null], "600 K": [-331, -152, -47, null], "900 K": [-388, -201, -73, null]}, "second": {"300 K": [-241, -87, -23, null], "600 K": [-331, -152, -46, null], "900 K": [-387, -200, -71, null]}, "third": {"300 K": [-241, -86, -23, null], "600 K": [-331, -152, -47, null], "900 K": [-387, -200, -71, null]}}, "conductivity_over_relaxation_time_1e18_per_ohm_m_s": {"300 K": [0.2, 1.8, 13, null], "600 K": [0.18, 1.7, 12, null], "900 K": [0.17, 1.6, 12, null]}, "conductivity_over_relaxation_time_by_axis_1e18_per_ohm_m_s": {"best conducting": {"300 K": [0.2, 1.8, 13, null], "600 K": [0.18, 1.7, 13, null], "900 K": [0.17, 1.6, 12, null]}, "second": {"300 K": [0.19, 1.8, 13, null], "600 K": [0.18, 1.7, 12, null], "900 K": [0.17, 1.6, 12, null]}, "third": {"300 K": [0.19, 1.8, 12, null], "600 K": [0.18, 1.7, 12, null], "900 K": [0.17, 1.6, 12, null]}}, "fermi_level_above_the_conduction_band_bottom_eV": {"300 K": [0.0, 0.11, 0.45, null], "600 K": [-0.07, 0.09, 0.44, null], "900 K": [-0.15, 0.05, 0.42, null]}, "conductivity_mass_in_electron_masses": {"300 K": [0.14, 0.16, 0.22, null], "600 K": [0.16, 0.16, 0.23, null], "900 K": [0.17, 0.18, 0.23, null]}, "seebeck_mass_in_electron_masses": {"300 K": [0.14, 0.14, 0.17, null], "600 K": [0.14, 0.14, 0.17, null], "900 K": [0.15, 0.15, 0.18, null]}, "highest_power_factor_over_relaxation_time_1e10_W_per_m_K2_s": {"300 K": 1.5, "600 K": 4.0, "900 K": 7.1}, "doping_at_that_power_factor_per_cm3": {"300 K": 4e+18, "600 K": 1e+19, "900 K": 3e+19}, "seebeck_coefficient_at_that_power_factor_microvolt_per_K": {"300 K": -134, "600 K": -135, "900 K": -137}, "gap_of_these_bands_eV": 1.86}, "structure": {"cell": {"a": 7.946, "b": 13.766, "c": 7.953, "beta": 109.47}, "sites": [["Mg", "4a", 0, 0.0829, 0], ["Cd", "4a", 0.0007, 0.2493, 0.5018], ["Cd", "4a", 0.0013, 0.4166, 0.0012], ["Te", "4a", 0.3715, 0.0836, 0.1244], ["Te", "4a", 0.3776, 0.2522, 0.6251], ["Te", "4a", 0.3784, 0.4189, 0.1291]], "relaxed_in": "r²SCAN+rVV10", "starting_structure": "a calculated one from the Alexandria database"}, "ground_state": {"method": "r²SCAN+rVV10", "program": "dft", "energy_above_hull_meV_per_atom": 2, "magnetic_order": "none"}, "notes_on_the_results": {"notes": ["The bands are r²SCAN's, corrected by a fit to HSE06's own levels at 36 k-points. Near the edges the fit misses a point that is left out of it by about 2 meV, on average.", "The bands have a gap of 1.86 eV, against a gap of 1.58 eV in r²SCAN with spin–orbit coupling.", "Within 0.3 eV of their bottom, the conduction bands have minima at Γ (one valley).", "A null Seebeck coefficient at one doping is where the Fermi level would lie over 0.5 eV beyond the gap, which wasn't calculated."]}, "run_times": {"this_property": ["r²SCAN single point, 2 runs (12 atoms): 16 s (3×3×3 k-mesh) and 43 s (96 k-points) on 4 vCPUs (Intel Xeon 6975P-C).", "r²SCAN single point with band energies, 2 runs (12 atoms, 3×3×3 k-mesh): 18 s (bands at 5 k-points) and 40 s (bands at 80 k-points) on 4 vCPUs.", "r²SCAN+SOC single point with band energies, 8 runs (12 atoms, 3×3×3 k-mesh): from 28 s (bands at 4 k-points) to 1.9 min (bands at 57 k-points) on 16 vCPUs, summing to 7.9 min.", "Gaussian-process model of a hybrid's correction to the bands, 3 runs: 1 to 3 s each on 4 vCPUs (AMD EPYC), summing to 6 s.", "HSE06+SOC single point with band energies, 4 runs (12 atoms, 12 k-points, light settings): from 2.8 min to 6.3 min (both of those: bands at 9 k-points) on 32 vCPUs, summing to 16 min.", "BoltzTraP2, band interpolation and Boltzmann transport (12 atoms, 14 bands, 226 irreducible k-points): 17 s on 4 vCPUs (AMD EPYC).", "BoltzTraP2, band interpolation and search for valleys (12 atoms, 14 bands, 226 irreducible k-points): 12 s on 4 vCPUs (AMD EPYC).", "Together these used 11 vCPU-hours."]}}